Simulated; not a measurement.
{"formula": "Y3Bi2Te", "space_group": "P-3m1", "property": "electric field gradients and quadrupole couplings", "method": {"name": "r²SCAN+rVV10", "program": "dft", "known_error": "In our tests on 74 crystals, 83 quadrupole couplings of various elements lay typically 10% from the measured ones, and within 25% four times in five, though small ones can be far off."}, "notes": ["The gradients are for atoms at rest. Vzz is the tensor's principal value of largest size. A coupling is the size of eQVzz/h, for the isotope's tabulated quadrupole moment Q (Stone, IAEA, INDC(NDS)-0833, 2021, and for Bi arXiv:2503.19488). A site's number counts its element's sites in the structure's order. The gradients are calculated with harder PAW data than usual, which can change the gradients at elements other than Bi by about a tenth.", "Spin–orbit coupling is left out, which can move the gradients at and beside Bi and Te. In our tests it moved some heavy elements' by next to nothing, and Bi's in Bi₂Se₃ by over half."], "caution": "Some of these results are doubtful; see the notes after them.", "values": {"sites": {"Y1": {"Vzz_1e21_V_per_m2": 0.03}, "Y2": {"Vzz_1e21_V_per_m2": 0.27, "asymmetry": 0.0}, "Bi": {"Vzz_1e21_V_per_m2": 2.6, "asymmetry": 0.0, "Vzz_axis": "along c", "isotope": "209Bi", "quadrupole_coupling_size_MHz": 26.5, "highest_NQR_line_MHz": 4.42}, "Te": {"Vzz_1e21_V_per_m2": -3.19, "asymmetry": 0.0}}}, "structure": {"cell": {"a": 4.416, "c": 10.813}, "sites": [["Y", "1a", 0, 0, 0], ["Y", "2d", "1/3", "2/3", 0.3311], ["Bi", "2d", "1/3", "2/3", 0.8318], ["Te", "1b", 0, 0, 0.5]], "relaxed_in": "r²SCAN+rVV10", "starting_structure": "a guess, made by putting other elements into a known structure and scaling its cell"}, "ground_state": {"method": "r²SCAN+rVV10", "program": "dft", "energy_above_hull_meV_per_atom": 9, "magnetic_order": "none"}, "notes_on_the_results": {"notes": ["By Löwdin's projections, Bi's p orbital along the axis of Vzz holds 1.33 electrons, and the two across it 1.33 each on average. These counts move charge from anions to cations, so they compare only between sites with like neighbours, and to about 0.03 electron. In our tests an imbalance of under 0.2 electron followed the gradient poorly.", "At Y1, Y2 and Te, a coarser mesh of k-points may change the gradient by up to a quarter, or by 0.04 × 10²¹ V/m² where it is small.", "At Y1 the asymmetry comes out as 0.00. Only Vzz is given as a value, and it shows only that the gradient is near zero, since in a metal so small a one may be mostly the k-mesh's noise.", "The remaining notes are on the crystal's structure and ground state.", "The crystal lies 9 meV per atom above another structure of this formula, one from OQMD in space group Immm."]}, "run_times": {"this_property": ["r²SCAN+rVV10 single point with electric field gradients, 2 runs (6 atoms, 800 eV cutoff): 39 s (1,125 k-points) and 48 s (2,888 k-points) on 16 vCPUs (Intel Xeon).", "r²SCAN+rVV10 single point (6 atoms, 605 k-points): 30 s on 4 vCPUs (Intel Xeon).", "Together these used 25 vCPU-minutes."]}}